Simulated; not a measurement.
{"formula": "HoCu3Fe4O12", "space_group": "Im-3", "property": "magnetic ground state among collinear orders", "method": {"name": "r²SCAN+U (U = 2.5 eV on Fe)", "program": "our DFT code", "known_error": "On oxides and halides with a U in our tests, it told rightly whether a magnet has a net moment or is an antiferromagnet in 158 of 184, missed measured ordered moments by 0.3 μB on average, and gave an order to 10 of 11 that really have none. Its competing phases and elements may have used one too. Put on one zero, their energies agreed within 0.13 meV per atom in nine of ten, but about one magnetic run in fifty ended in another state."}, "notes": ["The moments are spins alone, and a site's is that within a sphere whose radius is about 0.4 of its atom's shortest bond.", "The measured crystal that matches it was made under high pressure, and may be only metastable at normal pressure.", "Ho is calculated as trivalent, with its 4f electrons held in the core, so their moment and levels are left out. Its PAW file is pslibrary's, regenerated with an added f projector that was set by agreement with VASP.", "r²SCAN binds monovalent Cu in oxides too weakly against divalent Cu and the metal, by about 0.1 eV for each Cu atom in our test against measurement. So it makes Cu₂O unstable against CuO and Cu, though the real one is stable.", "In our tests on oxides, the gap in r²SCAN with a U missed measured ones by 0.5 eV on average, and was about as often too wide as too narrow."], "caution": "Some of these results are doubtful; see the notes after them.", "values": {"magnetic_order_without_4f_moments": "antiferromagnetic", "kind_of_order_is_decided_in_this_method": true, "net_moment_without_4f_moments_μB_per_formula_unit": 0.0, "site_moments_without_4f_moments_μB": {"Fe": [3.9, -3.9]}, "list_of_orders": [{"order": "the ground state's order (spins opposed in all of the Fe–Fe pairs at 3.68 Å and none at 5.21 Å)", "energy_meV_per_magnetic_atom": -198}, {"order": "spins opposed in 2/3 of the Fe–Fe pairs at 3.68 Å and 2/3 at 5.21 Å", "energy_meV_per_magnetic_atom": -140}, {"order": "spins opposed in 1/3 of the Fe–Fe pairs at 3.68 Å and half at 5.21 Å", "energy_meV_per_magnetic_atom": -72}, {"order": "spins opposed in 1/3 of the Fe–Fe pairs at 3.68 Å and 2/3 at 5.21 Å", "energy_meV_per_magnetic_atom": -71}, {"order": "parallel spins", "energy_meV_per_magnetic_atom": 0}]}, "structure": {"cell": {"a": 7.357}, "sites": [["Ho", "2a", 0, 0, 0], ["Cu", "6b", 0, 0.5, 0.5], ["Fe", "8c", 0.25, 0.25, 0.25], ["O", "24g", 0, 0.1644, 0.3078]], "relaxed_in": "r²SCAN+U (U = 2.5 eV on Fe)", "starting_structure": "a measured one from the Crystallography Open Database"}, "ground_state": {"method": "r²SCAN+U", "program": "our DFT code", "energy_above_hull_meV_per_atom": 28}, "notes_on_the_results": {"notes": ["By their coarse meshes of k-points, the list's energies can be several meV off.", "Spins are opposed in all of the Fe–Fe pairs at 3.68 Å and in none at 5.20 Å. The spins form alternating (111) layers, 2.1 Å apart.", "This is the lowest state found from nine collinear starts. The list's distances and energies, per Fe, are from rougher runs with fewer k-points, on the structure relaxed from parallel spins. With the two compared states relaxed and with the full k-points, this state lies 201 meV per Fe below parallel spins. The list leaves out the state without moments, which lies at +1895. In the list, the states at −71 and 0 are metals."]}}